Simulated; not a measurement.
{"conductor": "Cu (fcc)", "boundary": "Σ5 (001) twist boundary", "disorientation_deg": 36.9, "guest": "P", "series": ["The resistance that guests add to the Σ5 (001) twist boundary of Cu (fcc)", "The resistance that P adds to conductors' grain boundaries"], "method": "Landauer transmission at zero bias between two semi-infinite perfect crystals, from plane-wave PAW DFT in our DFT code, in r²SCAN, PBEsol and LAK (the meta-GGA of Lebeda, Aschebrock and Kümmel), all on one structure. The junction's potential comes from a slab of 140 atoms, with about 15 Å or more of each crystal, k-points that span 38 Å or more, a Gaussian smearing of 0.1 eV and no search for lower electronic states. Each crystal's potential comes from a bulk run of its own. The plane waves fade out smoothly around 450 eV in r²SCAN, 360 eV in PBEsol and 570 eV in LAK. The conductance per area, G, is averaged over the electrons' energies at 300 K, with the atoms at rest, and is summed over 727 inequivalent k-points in r²SCAN, which the program refined. With G₁ and G₂ the perfect crystals' ballistic conductances, the specific resistance is 1/G − (1/G₁ + 1/G₂)/2, a formula that takes the arriving electrons' directions to be randomised. 1 fΩ m² is 10⁻¹⁵ Ω m². Those sizes and methods are of the cell with 3.13 guests per nm². The clean boundary has the same cutoffs, in its own repeat.", "structure_found_by": "The clean boundary is flat, ordered and at 0 K. 11,328 trials on interatomic potentials, ranked by the learned potential PET-MAD, proposed its forms. r²SCAN relaxed the best in a periodic bicrystal, whose boundaries are about 14 Å apart, and this is the lowest that ended soundly, or the simplest that ties with it. It was then set between two perfect crystals at r²SCAN's lattice, which were held at the offset of that bicrystal's grains, and r²SCAN relaxed the 22 Å between them again, in a slab with about 7 Å or more of each. At 1.56 guests per nm², a learned potential proposed the guest's sites, r²SCAN relaxed 11 of them, and the lowest sound one was taken. Each denser cell starts from that site in a smaller repeat, with no new search, so it needn't be the lowest form at its coverage, and whether it would form wasn't calculated. Every cell was relaxed as a bicrystal with guests at one of its two boundaries, whose grains could part and slide, and then between perfect crystals as the clean one was. The guests are an ordered array, and not a random one. The dilute guest had no moment over 0.1 μB, so no cell has spin.", "tests": "On 15 ordered grain boundaries in 11 conductors, 25 Å of each crystal in the slab changed the resistance by at most 0.5%. Relaxing a region about 10 Å thicker around each of those boundaries changed its resistance by at most 2%. As a second code, SIESTA with TBtrans repeated 200 of our smaller ordered boundaries in PBEsol, on the same structures and by the same formula. Of those, 95 had a guest, and 183 were drawn at random. It gave no result on 2 more. Our DFT code's whole resistance differed from SIESTA's by a median 1.3%, and by at most 20%. In seven null tests, in which the guest was the host's own atom in a shaken supercell, the resistance came within 1.5% of the clean boundary's, and our margin for a real change is twice that. Without the refined run, what the guests add in the main method moved by a median 0.2% of the clean boundary's resistance, and by at most 3%, in 51 cells of 19 cases. A null test at copper's coherent twin was then 3.6% off, so without that run the margin is 7% at a boundary that reflects under a tenth.", "lab_check": "We found no usable measurement of what a known amount of an impurity adds to a boundary's resistance. On elemental metals' clean boundaries this method missed its lab check, as in earlier studies, since real polycrystals resisted up to several times as much.", "the_dilute_site": {"about": "In r²SCAN, PBEsol and RPBE, on r²SCAN's structures, scaled to each method's lattice, at a fixed length and at 0 K. A negative energy favours the boundary over the guest's lowest site in the bulk. In 20 tests, twice the area moved such an energy by about 0.04 eV on average (3 to 6% of the mean size), and by 0.2 eV at most. The lab check above isn't of these energies.", "sort": "in place of Cu", "distance_from_the_boundary's_plane_A": 1.27, "segregation_energy_eV": {"r²SCAN": -0.5, "PBEsol": -0.47, "RPBE": -0.44}}, "by_coverage": [{"guests_per_nm2": 1.56, "guests'_spacing_along_their_rows_and_between_those_A": [8.0, 8.0], "doubts": ["Some of these results are doubtful; see the notes after them."], "results": {"r²SCAN": {"specific_resistance_fOhm_m2": 0.309, "conductance_per_fOhm_m2": 0.825, "perfect_crystal's_ballistic_conductance_per_fOhm_m2": 1.11, "percent_of_channels_reflected": 25.5, "percent_that_must_reflect_for_want_of_a_channel_at_the_same_wavevector_of_this_cell": 2.0, "program's_estimate_of_the_k_sum's_error_in_the_conductance_percent": 0.4}, "PBEsol": {"specific_resistance_fOhm_m2": 0.299, "conductance_per_fOhm_m2": 0.8332, "perfect_crystal's_ballistic_conductance_per_fOhm_m2": 1.11, "percent_of_channels_reflected": 24.9, "percent_that_must_reflect_for_want_of_a_channel_at_the_same_wavevector_of_this_cell": 2.0, "program's_estimate_of_the_k_sum's_error_in_the_conductance_percent": 0.4}, "LAK": {"specific_resistance_fOhm_m2": 0.319, "conductance_per_fOhm_m2": 0.8165, "perfect_crystal's_ballistic_conductance_per_fOhm_m2": 1.1, "percent_of_channels_reflected": 26.0, "percent_that_must_reflect_for_want_of_a_channel_at_the_same_wavevector_of_this_cell": 2.0, "program's_estimate_of_the_k_sum's_error_in_the_conductance_percent": 0.4}}, "clean_boundary's_specific_resistance_fOhm_m2": {"r²SCAN": 0.158, "PBEsol": 0.16, "LAK": 0.156}, "added_resistance_fOhm_m2": {"r²SCAN": 0.15, "PBEsol": 0.139, "LAK": 0.163}, "added_as_percent_of_the_clean": {"r²SCAN": 95, "PBEsol": 87, "LAK": 104}, "agreement": "All 3 methods with a value have it raise the resistance, by 87% to 104%.", "in_r²SCAN": {"guest's_neighbours_within_1.25_times_its_shortest_bonds_A": {"Cu": [2.28, 2.35, 2.35, 2.36, 2.38, 2.4, 2.4, 2.41, 2.43]}, "widening_over_the_clean_boundary_A": 0.02, "grains'_slide_from_the_start_A": 0.42, "largest_change_in_a_distance_under_3.5_A_from_the_start_A": 0.36, "guest's_Bader_charge_e": -0.58}, "notes_on_the_results": {"doubts": ["From its start at the searched site the grains slid by 0.4 Å, and neighbours' distances changed by up to 0.4 Å. So the boundary has changed its form, and the added resistance includes that.", "In r²SCAN and PBEsol and LAK this cell or the clean one lacks the second, refined self-consistent run, so their difference is less sure."]}}, {"guests_per_nm2": 3.13, "guests'_spacing_along_their_rows_and_between_those_A": [5.7, 5.7], "doubts": ["Some of these results are doubtful; see the notes after them."], "results": {"r²SCAN": {"specific_resistance_fOhm_m2": 0.538, "conductance_per_fOhm_m2": 0.6934, "perfect_crystal's_ballistic_conductance_per_fOhm_m2": 1.11, "percent_of_channels_reflected": 37.3, "percent_that_must_reflect_for_want_of_a_channel_at_the_same_wavevector_of_this_cell": 5.0, "program's_estimate_of_the_k_sum's_error_in_the_conductance_percent": 0.5}, "PBEsol": {"specific_resistance_fOhm_m2": 0.509, "conductance_per_fOhm_m2": 0.7088, "perfect_crystal's_ballistic_conductance_per_fOhm_m2": 1.11, "percent_of_channels_reflected": 36.1, "percent_that_must_reflect_for_want_of_a_channel_at_the_same_wavevector_of_this_cell": 5.0, "program's_estimate_of_the_k_sum's_error_in_the_conductance_percent": 0.5}, "LAK": {"specific_resistance_fOhm_m2": 0.571, "conductance_per_fOhm_m2": 0.6768, "perfect_crystal's_ballistic_conductance_per_fOhm_m2": 1.1, "percent_of_channels_reflected": 38.6, "percent_that_must_reflect_for_want_of_a_channel_at_the_same_wavevector_of_this_cell": 5.0, "program's_estimate_of_the_k_sum's_error_in_the_conductance_percent": 0.5}}, "clean_boundary's_specific_resistance_fOhm_m2": {"r²SCAN": 0.158, "PBEsol": 0.16, "LAK": 0.156}, "added_resistance_fOhm_m2": {"r²SCAN": 0.38, "PBEsol": 0.349, "LAK": 0.415}, "added_as_percent_of_the_clean": {"r²SCAN": 240, "PBEsol": 218, "LAK": 265}, "agreement": "All 3 methods with a value have it raise the resistance, by 218% to 265%.", "in_r²SCAN": {"guest's_neighbours_within_1.25_times_its_shortest_bonds_A": {"Cu": [2.29, 2.34, 2.34, 2.34, 2.34, 2.39, 2.39, 2.39, 2.39]}, "widening_over_the_clean_boundary_A": -0.01, "grains'_slide_from_the_start_A": 0.77, "largest_change_in_a_distance_under_3.5_A_from_the_start_A": 0.59, "guest's_Bader_charge_e": -0.59}, "notes_on_the_results": {"doubts": ["From its start at the searched site the grains slid by 0.8 Å, and neighbours' distances changed by up to 0.6 Å. So the boundary has changed its form, and the added resistance includes that.", "In r²SCAN and PBEsol and LAK this cell or the clean one lacks the second, refined self-consistent run, so their difference is less sure."]}}], "the_boundary": {"about": "In r²SCAN, for the clean boundary in the periodic bicrystal. A bond joins atoms within 3.05 Å. An atom is disturbed if its neighbours lie, as a root mean square, over a tenth of the shortest bond from their places in either grain.", "lattice_constants_A": [3.576, 3.576, 3.576], "energy_J_m2": 0.824, "excess_volume_A3_per_A2": 0.3, "repeat's_area_A2": 32.0, "the_boundary's_plane_is": "no mirror or glide plane", "disturbed_atoms_per_nm2": 31.3, "net_bonds_missing_per_nm2": 25.0, "shortest_distances_A": {"bicrystal": {"Cu–Cu": 2.35}, "bulk": {"Cu–Cu": 2.53}}}, "structure_at_3.13_guests_per_nm2": {"guest's_place_among_the_atoms_between_counted_from_0": 25, "repeat_in_the_plane_A": [[5.6536, 0.0, 0.0], [0.0, 5.6536, 0.0]], "lower_crystal": {"fills_the_heights_below_A": 2.829, "vectors_A": [[-1.1307, 2.2614, 0.0], [-2.2614, -1.1307, 0.0], [1.6961, -0.5654, 1.7878]], "atoms_A": [["Cu", 3.657, 5.343, 5.511]]}, "atoms_between_A": [["Cu", 1.961, 0.255, 3.728], ["Cu", 5.355, 4.778, 3.726], ["Cu", 3.091, 3.648, 3.726], ["Cu", 0.831, 2.515, 3.725], ["Cu", 4.221, 1.385, 3.726], ["Cu", 3.659, 5.341, 5.516], ["Cu", 1.394, 4.21, 5.516], ["Cu", 4.788, 3.081, 5.513], ["Cu", 2.527, 1.952, 5.516], ["Cu", 0.263, 0.821, 5.516], ["Cu", 1.961, 0.254, 7.29], ["Cu", 4.222, 1.384, 7.304], ["Cu", 5.353, 4.777, 7.304], ["Cu", 0.83, 2.515, 7.304], ["Cu", 3.091, 3.646, 7.304], ["Cu", 4.787, 3.08, 9.07], ["Cu", 2.52, 1.938, 9.09], ["Cu", 3.645, 5.347, 9.09], ["Cu", 1.401, 4.223, 9.09], ["Cu", 0.276, 0.813, 9.09], ["Cu", 5.369, 4.824, 10.868], ["Cu", 0.878, 2.498, 10.868], ["Cu", 4.204, 1.336, 10.868], ["Cu", 3.043, 3.662, 10.868], ["Cu", 1.961, 0.253, 11.003], ["P", 4.788, 3.08, 12.317], ["Cu", 1.213, 4.164, 12.772], ["Cu", 0.216, 0.999, 12.773], ["Cu", 3.704, 5.158, 12.775], ["Cu", 2.707, 1.998, 12.775], ["Cu", 4.782, 3.076, 14.612], ["Cu", 0.25, 5.321, 14.78], ["Cu", 2.538, 4.199, 14.781], ["Cu", 1.374, 1.954, 14.781], ["Cu", 3.659, 0.832, 14.782], ["Cu", 0.809, 3.634, 16.535], ["Cu", 4.224, 4.757, 16.536], ["Cu", 3.102, 2.519, 16.536], ["Cu", 5.34, 1.396, 16.535], ["Cu", 1.955, 0.249, 16.542], ["Cu", 3.651, 0.809, 18.324], ["Cu", 1.395, 1.946, 18.324], ["Cu", 2.515, 4.207, 18.324], ["Cu", 0.259, 5.343, 18.324], ["Cu", 4.782, 3.076, 18.337], ["Cu", 3.085, 2.508, 20.113], ["Cu", 4.214, 4.773, 20.113], ["Cu", 5.349, 1.379, 20.113], ["Cu", 1.955, 0.249, 20.118], ["Cu", 0.824, 3.643, 20.113], ["Cu", 4.781, 3.076, 21.905], ["Cu", 3.652, 0.816, 21.902], ["Cu", 2.521, 4.205, 21.902], ["Cu", 1.387, 1.947, 21.902], ["Cu", 0.256, 5.335, 21.902], ["Cu", 0.824, 3.641, 23.696], ["Cu", 5.346, 1.379, 23.696], ["Cu", 4.215, 4.772, 23.696], ["Cu", 3.084, 2.51, 23.696], ["Cu", 1.954, 0.249, 23.69]], "upper_crystal": {"fills_the_heights_above_A": 24.591, "vectors_A": [[-2.2614, 1.1307, 0.0], [-1.1307, -2.2614, 0.0], [1.6961, 0.5654, 1.7878]], "atoms_A": [["Cu", 3.085, 2.51, 20.121]]}}, "run_times": ["r²SCAN relaxation between two leads, in our DFT code (100 atoms): 19 s on one H200.", "r²SCAN relaxation of a bicrystal and its third vector, in our DFT code (150 atoms): 19 s on one H100.", "r²SCAN relaxation of a bicrystal and its third vector, in our DFT code (150 atoms): 115 s on 32 vCPUs (AMD EPYC).", "r²SCAN relaxation between two leads, in our DFT code, 2 runs (100 to 200 atoms): 17 to 21 s each on one H100.", "r²SCAN transmission in our DFT code, 2 runs (140 to 280 atoms): 109 to 342 s each on one H100.", "PBEsol transmission in our DFT code, 2 runs (140 to 280 atoms): 99 to 245 s each on one H100.", "LAK transmission in our DFT code, 2 runs (140 to 280 atoms): 118 to 498 s each on one H100.", "r²SCAN transmission in our DFT code (140 atoms): 1,951 s on 32 vCPUs (Intel Xeon).", "PBEsol transmission in our DFT code (140 atoms): 2,868 s on 32 vCPUs (Intel Xeon).", "LAK transmission in our DFT code (140 atoms): 1,761 s on 32 vCPUs (AMD EPYC).", "r²SCAN relaxation of a bicrystal and its third vector, in our DFT code, 2 runs (75 atoms): 81 to 291 s each on 16 vCPUs (AMD EPYC, Intel Xeon)."]}